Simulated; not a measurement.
{"formula": "TiO2", "space_group": "Pbcn", "property": "spin–orbit splittings at the band edges", "method": {"name": "r²SCAN with spin–orbit coupling", "program": "dft", "known_error": "In our tests on 11 semiconductors with no atom heavier than tellurium, r²SCAN's split-off energies were typically 5% under the measured ones (in Carrier and Wei, arXiv:cond-mat/0403409), while its gaps are usually too narrow, and its spin splittings have had only one test against measurement (Sakano et al., arXiv:1205.3005)."}, "notes": ["The bands, and so the gap, were made self-consistent with spin–orbit coupling, with no atom moved.", "The crystal has an inversion, which with time reversal keeps every level twofold, so no band's spins are split.", "The remaining notes are on the crystal's structure and ground state.", "A crystal with this formula and space group has been made, but this one began from another, predicted structure, and needn't have the same arrangement of atoms.", "The gap in r²SCAN is typically 20 to 30% too narrow, by our tests."], "structure": {"cell": {"a": 4.543, "b": 5.512, "c": 14.862}, "sites": [["Ti", "4c", 0, 0.039, 0.25], ["Ti", "8d", -0.0001, 0.3581, 0.0839], ["O", "8d", 0.2073, 0.3687, 0.5299], ["O", "8d", 0.2147, 0.0887, 0.3626], ["O", "8d", 0.2258, 0.3355, 0.1955]], "relaxed_in": "r²SCAN", "starting_structure": "a calculated one from the Materials Project"}, "values": {"r²SCAN_gap_without_the_coupling_eV": 2.53, "r²SCAN_gap_with_the_coupling_eV": 2.53, "valence_top_at": "Γ", "conduction_bottom_at": "Γ", "valence_spin_splitting_meV": 0, "valence_spin_splitting_coefficient_α_eV_Å": 0, "conduction_spin_splitting_meV": 0, "conduction_spin_splitting_coefficient_α_eV_Å": 0}, "measured": ["Measured on TiO2 (anatase, I41/amd): band gap 3.18 eV.", "Measured on TiO2 (anatase, I41/amd): band gap 3.27 eV (powder, UV-Vis diffuse reflectance).", "Measured on TiO2 (phase not stated): band gap 3.2 eV (pure)."], "ground_state": {"method": "r²SCAN", "program": "dft", "energy_above_hull_meV_per_atom": 16, "magnetic_order": "none"}, "notes_on_the_results": {"notes": ["Without the coupling, neither edge is a threefold level that lies clear of the other bands, so no split-off energy is given.", "The remaining notes are on the crystal's structure and ground state.", "The crystal lies 16 meV per atom above another structure of this formula, a measured one (COD 7206075) in space group I4_1/amd."]}, "run_times": {"this_property": ["r²SCAN+SOC single point with band energies (36 atoms, 24 k-points, with a search for the band edges over many further k-points): 23 s on 16 vCPUs (AMD EPYC)."]}}